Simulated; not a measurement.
{"formula": "LaAg(CO3)2", "space_group": "C2/c", "property": "electric field gradients and quadrupole couplings", "method": {"name": "r²SCAN", "program": "dft", "known_error": "In our tests on 74 crystals, 83 quadrupole couplings of various elements lay typically 10% from the measured ones, and within 25% four times in five, though small ones can be far off."}, "notes": ["The gradients are for atoms at rest. Vzz is the tensor's principal value of largest size. A coupling is the size of eQVzz/h, for the isotope's tabulated quadrupole moment Q (Stone, IAEA, INDC(NDS)-0833, 2021). A site's number counts its element's sites in the structure's order.", "The remaining notes are on the crystal's structure and ground state.", "r²SCAN puts Cu's and Ag's filled d levels too high, so such a compound's gap is typically 0.8 to 1.5 eV too narrow, and can close."], "caution": "Some of these results are doubtful; see the notes after them.", "values": {"sites": {"Ag": {"Vzz_1e21_V_per_m2": -16.2, "asymmetry": 0.28}, "La": {"Vzz_1e21_V_per_m2": -7.77, "asymmetry": 0.89, "Vzz_axis": "at 58° to its shortest bond (to O)", "isotope": "139La", "quadrupole_coupling_size_MHz": 38.7, "highest_NQR_line_MHz": 7.59}, "C": {"Vzz_1e21_V_per_m2": 2.88, "asymmetry": 0.12}, "O1": {"Vzz_1e21_V_per_m2": 11.7, "asymmetry": 0.74, "isotope": "17O", "quadrupole_coupling_size_MHz": 7.26, "highest_NQR_line_MHz": 2.01}, "O2": {"Vzz_1e21_V_per_m2": -12.2, "asymmetry": 0.92, "isotope": "17O", "quadrupole_coupling_size_MHz": 7.55, "highest_NQR_line_MHz": 2.02}, "O3": {"Vzz_1e21_V_per_m2": 11.1, "asymmetry": 0.5, "isotope": "17O", "quadrupole_coupling_size_MHz": 6.9, "highest_NQR_line_MHz": 1.98}}}, "structure": {"cell": {"a": 10.209, "b": 8.422, "c": 7.611, "beta": 122.92}, "sites": [["Ag", "4e", 0, 0.0685, 0.25], ["La", "4e", 0, 0.5995, 0.25], ["C", "8f", 0.2433, 0.3719, 0.2931], ["O", "8f", 0.1013, 0.3781, 0.1309], ["O", "8f", 0.151, 0.1992, 0.7146], ["O", "8f", 0.2312, 0.0546, 0.5424]], "relaxed_in": "r²SCAN", "starting_structure": "a calculated one from the Alexandria database"}, "ground_state": {"method": "r²SCAN", "program": "dft", "energy_above_hull_meV_per_atom": 34, "magnetic_order": "none"}, "notes_on_the_results": {"notes": ["Where the asymmetry is near 1, Vzz's sign and axis say little."]}, "run_times": {"this_property": ["r²SCAN single point with electric field gradients (20 atoms, 144 k-points): 9 s on 16 vCPUs (AMD EPYC)."]}}